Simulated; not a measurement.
{"formula": "LaSe2F", "space_group": "Imma", "property": "Bader charges", "method": {"name": "r²SCAN, with Bader's analysis of the density", "program": "our DFT code", "known_error": "In our tests on over 100 crystals, our DFT code's and VASP's mean charges of an element differed by 0.01 e in the median, and by about 0.3 e at most, in perchlorates, where our DFT code's match a calculation with all the electrons."}, "notes": ["Sites are numbered by element in the order of the structure's list, and are given only where an element's atoms differ by 0.05 e or more.", "A Bader charge is not an oxidation state: in a salt it's usually smaller, and in an alloy it also counts how the atoms share the space.", "Our own script averages the atoms' charges, and gives any maximum of the density on a bond between two like atoms of a non-metal or metalloid to those atoms.", "Electrons between the atoms, as in an electride, count as an atom's unless the density has a maximum there."], "caution": "The crystal's structure or ground state is in some doubt; see the notes after the results.", "structure": {"cell": {"a": 4.295, "b": 5.94, "c": 14.414}, "sites": [["La", "4e", 0, 0.25, 0.3753], ["Se", "4a", 0, 0, 0], ["Se", "4e", 0, 0.25, 0.7088], ["F", "4e", 0, 0.25, 0.2025]], "relaxed_in": "r²SCAN", "starting_structure": "a calculated one from the Alexandria database"}, "values": {"mean_charges_e": {"La": 2.07, "Se": -0.63, "F": -0.81}, "charges_of_unlike_sites_e": {"Se1": -0.9, "Se2": -0.37}, "mean_basin_volumes_Å3": {"La": 20.2, "Se": 29.8, "F": 12.3}}, "ground_state": {"method": "r²SCAN", "program": "our DFT code", "energy_above_hull_meV_per_atom": 91, "magnetic_order": "ferromagnetic", "kind_of_order_is_decided_in_this_method": false}, "notes_on_the_results": {"notes": ["The remaining notes are on the crystal's structure and ground state.", "The magnetic order is undecided, since no order with opposed spins was tried. DFT often gives a metal weak moments that the real one lacks, so this one's may not be real."]}, "run_times": {"this_property": ["Our DFT code, r²SCAN single point with Bader charges (8 atoms, 480 k-points, spin-polarised): 38 s on 16 vCPUs (Intel Xeon)."]}}